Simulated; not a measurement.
{"formula": "PdF2", "space_group": "P4_2/mnm", "property": "lattice thermal conductivity", "of": {"temperature_K": 300}, "method": {"name": "the phonons' Boltzmann equation with three-phonon, four-phonon and isotope scattering but none by spins, and wave-like tunnelling between branches, on forces from r²SCAN", "program": "The DFT code, phono3py 4.13 and FourPhonon 1.3, with our own scripts for the force constants", "known_error": "In our test of r²SCAN near 300 K on 44 crystals that are bonded in three dimensions, it lay typically 13% above single crystals' measured values and 50% above polycrystals', and one in ten was off by a factor of 2. None of those was a metal or a magnet, or held hydrogen."}, "notes": ["The conductivity is a mean over directions, for the perfect lattice as it is at 0 K, whether or not that survives to this temperature.", "The force constants were fitted to the forces in 108 randomly displaced supercells, with Born charges found by perturbation theory with PBEsol+U, on the crystal as relaxed in that, with a U of 3.5 eV on Pd.", "The forces are those of the antiferromagnetic state that was calculated, at 0 K. Heat that the spins carry is left out, and so is their scattering of phonons. That scattering would lower the lattice's part, above all where the spins are disordered. In our test at 300 K, MnF₂, MnO and MnTe, and NiO and Fe₂O₃ with a U, came out at 0.7 to 1.4 times their measured conductivities, but Cr₂O₃ at 3.4 times.", "The strongest bonds set the cubic forces' share, which says little of a loosely held atom.", "The carriers' medians are weighted by the heat that each mode carries, and that of the free path needn't be the product of the other two. These medians follow whichever modes still carry the heat, so more scattering can raise them.", "Branches are counted from the lowest at each wavevector.", "The phonons' mesh has 2,057 wavevectors, and a listed mode's share of the heat is that of all its equivalent wavevectors together. The modes nearest Γ also stand for the longer waves that the mesh misses, so their shares, and those of the lowest frequencies, depend on the mesh.", "Tunnelling between branches is in the conductivity, and is left out of the shares of the heat and of the medians.", "The grains' walls are taken to scatter every phonon. The values by axis within one grain have the bulk crystal's tunnelling.", "The heat capacity and the diffusivity too are the vibrations' alone.", "Wavevectors q are in the reciprocal axes of the conventional cell.", "The remaining notes are on the crystal's structure and ground state.", "r²SCAN can choose the wrong magnetic order, or give one to a crystal that really has none."], "caution": "Some of these results are doubtful; see the notes after them.", "values": {"conductivity_W_per_m_K": 11, "conductivity_by_axis_W_per_m_K": {"a": 9.1, "b": 9.1, "c": 14}, "isotopically_pure_conductivity_W_per_m_K": 11, "conductivity_in_100_nm_grains_W_per_m_K": 7.8, "conductivity_by_axis_within_one_100_nm_grain_W_per_m_K": {"a": 6.5, "b": 6.5, "c": 10}, "frequency_below_which_heat_is_carried_in_100_nm_grains_cm-1": {"50%": 82, "90%": 158}, "percent_of_heat_by_the_lowest_three_branches_in_100_nm_grains": 60, "lattice_thermal_diffusivity_mm2_per_s": 4.1, "isochoric_heat_capacity_MJ_per_m3_K": 2.6, "heat_carriers": {"median_free_path_nm": 24, "median_speed_km_per_s": 2.2, "median_lifetime_ps": 8.8, "percent_of_heat_capacity_that_carries_half_the_heat": 4.1}, "frequency_below_which_heat_is_carried_cm-1": {"50%": 69, "90%": 147}, "percent_of_heat_by_frequency_cm-1": {"0 to 20": 8, "20 to 40": 19, "40 to 60": 16, "60 to 80": 16, "80 to 100": 13, "100 to 120": 8, "120 to 140": 9, "140 to 160": 5, "160 to 180": 2, "over 180": 5}, "percent_of_heat_by_branch": {"1": 33, "2": 24, "3": 10, "4": 12, "5": 7, "6": 4, "7 to 18": 9}, "modes_that_carry_the_most_heat": [{"branch": 1, "at": "q = (1/11, 0, 0)", "equivalent_wavevectors": 4, "frequency_cm-1": 11, "speed_km_per_s": 1.8, "lifetime_ps": 420, "percent_of_heat": 2.4}, {"branch": 3, "at": "q = (1/11, 0, 1/17)", "equivalent_wavevectors": 8, "frequency_cm-1": 40, "speed_km_per_s": 4.8, "lifetime_ps": 23, "percent_of_heat": 1.6}, {"branch": 3, "at": "q = (0, 0, 1/17)", "equivalent_wavevectors": 2, "frequency_cm-1": 31, "speed_km_per_s": 5.3, "lifetime_ps": 61, "percent_of_heat": 1.4}, {"branch": 2, "at": "q = (1/11, 1/11, 1/17)", "equivalent_wavevectors": 8, "frequency_cm-1": 27, "speed_km_per_s": 2.8, "lifetime_ps": 66, "percent_of_heat": 1.3}, {"branch": 2, "at": "q = (1/11, 0, 1/17)", "equivalent_wavevectors": 8, "frequency_cm-1": 25, "speed_km_per_s": 3.4, "lifetime_ps": 40, "percent_of_heat": 1.3}, {"branch": 1, "at": "q = (1/11, 0, 1/17)", "equivalent_wavevectors": 8, "frequency_cm-1": 17, "speed_km_per_s": 2.0, "lifetime_ps": 100, "percent_of_heat": 1.2}, {"branch": 2, "at": "q = (1/11, 1/11, 0)", "equivalent_wavevectors": 4, "frequency_cm-1": 16, "speed_km_per_s": 1.9, "lifetime_ps": 220, "percent_of_heat": 1.1}, {"branch": 1, "at": "q = (2/11, 1/11, 1/17)", "equivalent_wavevectors": 16, "frequency_cm-1": 25, "speed_km_per_s": 2.5, "lifetime_ps": 39, "percent_of_heat": 1.0}], "heat_capacity_weighted_anharmonic_linewidth_percent_of_frequency": 1.7, "cubic_forces_at_classical_thermal_displacements_percent_of_harmonic": 24, "four_phonon_percent_of_heat_carrying_phonons_scattering": 14, "tunnelling_percent_of_conductivity": 1}, "structure": {"cell": {"a": 5.017, "c": 3.348}, "sites": [["Pd", "2a", 0, 0, 0], ["F", "4f", 0.303, 0.303, 0]], "relaxed_in": "r²SCAN", "starting_structure": "a measured one from the Crystallography Open Database"}, "ground_state": {"method": "r²SCAN", "program": "dft", "energy_above_hull_meV_per_atom": 0, "magnetic_order": "antiferromagnetic"}, "notes_on_the_results": {"notes": ["The conductivity would be 19% higher without four-phonon scattering, and 3% lower in the relaxation-time approximation.", "Our own correction for the longest sound waves, which phono3py's mesh samples poorly, gives 6% of the conductivity.", "By the fitted force constants, the lowest optical mode at Γ is 35 cm⁻¹, moving the atoms mostly perpendicular to c, with 100% of its kinetic energy on F; and the lowest mode of the waves that double the cell, at M, is 60 cm⁻¹, moving the atoms mostly perpendicular to c, with 84% of its kinetic energy on Pd and 16% on F. Under 40 cm⁻¹ the fit can be off by tens of cm⁻¹, and can hide a weak instability.", "A separate calculation of its harmonic spectrum, by frozen waves, found no imaginary mode at its own wavevectors.", "The remaining notes are on the crystal's structure and ground state.", "Without a U, the gap in r²SCAN of a compound with moments on an open d shell can be several times too narrow."]}, "run_times": {"this_property": ["Drawing of randomly displaced supercells: 1 s on 4 vCPUs (Intel Xeon).", "r²SCAN single point, 90 runs (spin-polarised): from 8 s (24 atoms, 18 k-points) to 31 s (30 atoms, 50 k-points) on 16 vCPUs (AMD EPYC), summing to 19 min.", "r²SCAN single point, 22 runs (18 atoms, spin-polarised): from 20 s to 29 s (both of those: 3×3×3 k-mesh) on 4 vCPUs (AMD EPYC), summing to 8.4 min.", "PBEsol+U single point, 2 runs (6 atoms, spin-polarised): 7 s (175 k-points) and 8 s (432 k-points) on 4 vCPUs (AMD EPYC).", "PBEsol+U relaxation (6 atoms, 175 k-points, spin-polarised, 4 steps): 11 s on 4 vCPUs (AMD EPYC).", "PBEsol+U single point with band energies, 2 runs (6 atoms, 432 k-points, spin-polarised): 11 s (bands at 22 k-points) and 18 s (bands at 113 k-points) on 4 vCPUs (AMD EPYC).", "PBEsol+U DFPT permittivity and Born charges with their ground state (6 atoms, 160 k-points, 640-point k-mesh for the field's response in a reduced basis, 1,400-point k-mesh for the sum of the electric susceptibility, spin-polarised): 2.8 min on 4 vCPUs (AMD EPYC).", "phono3py and FourPhonon, phonon Boltzmann transport with three-phonon scattering and randomly sampled four-phonon processes, after a fit of force constants to given forces (6 atoms, 2,057 three-phonon q-points): 5.0 min on 16 vCPUs (AMD EPYC).", "Together these used 7.2 vCPU-hours."]}}